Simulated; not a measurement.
{"formula": "RuTe2", "space_group": "Pa-3", "property": "self-trapping of a carrier as a small polaron", "of": {"carrier": "electron"}, "method": {"name": "r²SCAN supercell at one k-point, searched from several distortions in PBEsol, with the carrier's self-interaction avoided by taking its energy from an orbital of the distorted, neutral cell and its forces from a run with a twentieth of it", "program": "VASP 6.6.1, with our DFT code for the permittivities", "known_error": "In 34 cases in oxides and halides, of which only three were free holes, it agreed with measurement on whether a carrier traps itself."}, "notes": ["A starting distortion around a single atom was calculated for Ru, and for no other element.", "The values leave out spin–orbit coupling.", "The remaining notes are on the crystal's structure and ground state.", "A real form can lie above another if it is made at high pressure or temperature. DFT can also misrank two forms, as r²SCAN puts rutile above anatase, and hcp Co above bcc."], "caution": "The crystal's structure or ground state is in some doubt; see the notes after the results.", "values": {"trapping_energy_eV": 0.0}, "structure": {"cell": {"a": 6.442}, "sites": [["Ru", "4a", 0, 0, 0], ["Te", "8c", 0.3734, 0.3734, 0.3734]], "relaxed_in": "r²SCAN", "starting_structure": "a measured one from the Crystallography Open Database"}, "ground_state": {"method": "r²SCAN", "program": "our DFT code", "energy_above_hull_meV_per_atom": 11, "magnetic_order": "none"}, "notes_on_the_results": {"notes": ["The supercell has 48 atoms, and its images lie 11.2 Å apart. In that cell, at one mean-value k-point, away from Γ, VASP relaxed two starting distortions with PBEsol, in which none bound the electron, and then the likeliest of them with r²SCAN. In r²SCAN, at that k-point, the undistorted cell's lowest empty orbital is 61% on Te and 39% on Ru, counting only what lies within spheres about the atoms, which would miss much of it if it is s-like.", "No self-trapped electron was found. From the likeliest starting structure it spread too far to count as localised in both functionals, even when the forces that it exerts on the atoms were artificially increased. So the trapping energy is given as 0. A large polaron, wider than the cell, isn't ruled out.", "The remaining notes are on the crystal's structure and ground state.", "The crystal lies 11 meV per atom above another structure of this formula, a measured one (COD 1528256) in space group Pnnm.", "In r²SCAN, a gap as narrow as this crystal's is often half the real one, or less."]}, "run_times": {"this_property": ["Our DFT code, r²SCAN single point (12 atoms, 32 k-points): 6 s on 4 vCPUs (AMD EPYC).", "Our DFT code, r²SCAN DFPT permittivity and Born charges with their ground state (12 atoms, 32 k-points): 7.3 min on 4 vCPUs (AMD EPYC).", "Our DFT code, r²SCAN DFPT Γ-point phonons with their ground state (12 atoms, 32 k-points): 5.4 min on 16 vCPUs (AMD EPYC)."]}}